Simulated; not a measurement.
{"formula": "SiC", "space_group": "R3m", "property": "point defect", "of": {"defect": "C on Si's site", "site": ["Si", "3a", 0, 0, 0.2668]}, "method": {"name": "HSE06 supercell at one k-point, with the atoms held where r²SCAN left them after a search in PBEsol, and corrected for its size", "program": "VASP 6.6.1, with our DFT code for the band gap and the permittivities, and pydefect 0.10.1 for the correction", "known_error": "This sort of defect wasn't checked systematically, but donors' levels deeper than 0.1 eV were 0.3 eV from measured ones on average, and anion vacancies' 0.5 eV."}, "notes": ["VASP then ran HSE06 on one of the defect's structures and on the perfect cell, with the atoms held. Those are the states that were stable in r²SCAN or might become so, and the hybrid hasn't tested any other charge. The valence-band top is the perfect cell's highest level, moved by r²SCAN's step from its k-point to the true top, and the gap of 2.9 eV is HSE06's by our DFT code.", "An electron that might trap itself beside it wasn't sought. Only the nearest neighbours are listed, so longer bonds may be left out.", "The remaining notes are on the crystal's structure and ground state.", "The gap in r²SCAN is typically 20 to 30% too narrow, by our tests."], "caution": "Some of these results are doubtful; see the notes after them.", "structure": {"cell": {"a": 3.078, "c": 37.775}, "sites": [["Si", "3a", 0, 0, 0], ["Si", "3a", 0, 0, 0.1334], ["Si", "3a", 0, 0, 0.2668], ["Si", "3a", 0, 0, 0.5334], ["Si", "3a", 0, 0, 0.7334], ["C", "3a", 0, 0, 0.05], ["C", "3a", 0, 0, 0.1833], ["C", "3a", 0, 0, 0.3167], ["C", "3a", 0, 0, 0.5835], ["C", "3a", 0, 0, 0.7835]], "relaxed_in": "r²SCAN", "starting_structure": "a calculated one from the Materials Project"}, "values": {"host_band_gap_eV": 2.85, "stable_charges": [0], "transition_levels": []}, "ground_state": {"method": "r²SCAN", "program": "our DFT code", "energy_above_hull_meV_per_atom": 0, "magnetic_order": "none"}, "notes_on_the_results": {"notes": ["Charges from +2 to −2 were calculated, in a supercell of 120 atoms whose images lie 10.7 Å apart. There, at one mean-value k-point, away from Γ, VASP relaxed 17 defect structures with PBEsol, and then, with r²SCAN, the best at each charge that the defect held. A relaxation stops, often at its first step in the second functional, once it is predicted to gain under 4 meV more in the first or 8 meV in the second, and that gain is counted. One that runs out of steps may have up to 50 meV left. The size correction (after Kumagai and Oba) uses a static permittivity of 9.8 to 10.3 by axis. Of three sites it is on the one that is lowest at a charge of 0, by 0.04 and 0.05 eV in PBEsol. Its other charges were started only there, and on another site its levels may differ. Of the five sites that Si has, only three were calculated.", "The defect is neutral at every Fermi level, with no level found in the gap. No positive state was found to be stable in the gap. No negative state was found to be stable in the gap.", "Counting from the valence-band top, the study from r²SCAN's energies, in the same gap, has no level in the gap.", "At a charge of 0, it has 4 C at 1.67 Å, where Si had 4 C at 1.89 Å.", "HSE06 often makes so wide a gap too narrow, by a few tenths of an eV or, in the widest, by over 2 eV, so levels may lie further from one edge or both than is given, and one just inside the true gap may be missed.", "The remaining notes are on the crystal's structure and ground state.", "Another structure of this formula is level with the crystal within the error of its estimate. The estimate rests on a stored DFT result in VASP's r²SCAN, shifted by a fit to the scale of our DFT code's r²SCAN. Only the shift depends on a structure that a learned potential relaxed."]}, "run_times": {"this_property": ["Our DFT code, r²SCAN single point (10 atoms, 121 k-points): 5 s on 4 vCPUs (AMD EPYC).", "Our DFT code, HSE06 single point with band energies (10 atoms, 121 k-points, bands at 2 k-points): 2.6 min on 16 vCPUs (AMD EPYC).", "Our DFT code, r²SCAN single point with band energies (10 atoms, 200 k-points, bands at 4 k-points): 7 s on 4 vCPUs (AMD EPYC).", "Our DFT code, r²SCAN DFPT Γ-point phonons, permittivity and Born charges with their ground state (10 atoms, 121 k-points, 256-point k-mesh for the density and further k-points of its own for the field's response): 18 s on 16 vCPUs (AMD EPYC).", "pydefect, finite-size charge corrections, 17 runs: 2 to 3 s each on 4 vCPUs (Intel Xeon), summing to 36 s.", "Its runs, timed or not, include those on the perfect crystal, and the semilocal search for the defect's structures."]}}